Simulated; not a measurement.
{"formula": "BaB2S3O13", "space_group": "Pnma", "property": "relaxed structure and formation energy", "method": {"name": "r²SCAN", "program": "dft", "known_error": "On oxides and halides in our tests, it missed measured formation enthalpies by 0.07 eV per atom and volumes by 1% on average. Its competing phases and elements may have used any of our builds. Put on one zero, their energies agreed within 0.13 meV per atom in nine of ten, but about one magnetic run in fifty ended in another state."}, "notes": ["A learned potential took the relaxation's first steps, and DFT finished it. No distortion of lower symmetry was looked for, except any that an order of spins or orbitals brings, so the crystal may be unstable against one.", "The hull is built from a list of measured and predicted phases of these elements, in the same method. Most of those were relaxed by a learned potential and then loosely by DFT, which in a few left the potential's cell as it was.", "A label such as S1 counts that element's sites, in the structure's order.", "Our list of phases has no other structure of this formula, so none was compared.", "The gap in r²SCAN is typically 20 to 30% too narrow, by our tests."], "values": {"formation_energy_eV_per_atom": -1.987, "energy_above_hull_meV_per_atom": 0, "cohesive_energy_eV_per_atom": 5.16, "band_gap_eV": 7.23, "gap_is_direct": false, "least_direct_gap_eV": 7.31, "density_g_per_cm3": 3.2, "volume_Å3_per_atom": 12.63, "magnetic_order": "none", "dimensions_of_bonding": 3, "is_polar": false, "nearest_neighbours_Å": {"B–O": 1.41, "S–O": 1.43, "Ba–O": 2.7}, "neighbours": {"Ba": "10 O at 2.70 to 2.94 Å [2 more O at 3.68 Å]", "B": "4 O at 1.41 to 1.51 Å", "S1 and S2": "4 O at 1.43 to 1.53 Å", "O1 and O7": "1 S at 1.43 Å and 1 Ba at 2.72 to 2.94 Å", "O2 and O8": "1 S at 1.45 Å and 2 Ba at 2.70 to 2.90 Å", "O3": "2 B at 1.41 Å (125° apart) and 1 Ba at 2.85 Å", "O4, O5 and O6": "1 B at 1.48 to 1.51 Å and 1 S at 1.52 to 1.53 Å (B–O–S 125 to 131°)"}, "lowest_mixture_of_other_formulas": [{"formula": "B2S2O9", "space_group": "C2", "share_of_atoms": 0.684, "formation_energy_eV_per_atom": -1.733, "structure_is_from": "the Materials Project"}, {"formula": "BaSO4", "space_group": "Pnma", "share_of_atoms": 0.316, "formation_energy_eV_per_atom": -2.453, "structure_is_from": "the Materials Project"}], "energy_above_that_mixture_meV_per_atom": -27}, "structure": {"cell": {"a": 17.283, "b": 12.519, "c": 4.438}, "sites": [["Ba", "4c", 0.2166, 0.25, 0.0256], ["B", "8d", 0.0816, 0.6502, 0.5624], ["S", "4c", 0.0449, 0.25, 0.6381], ["S", "8d", 0.1497, 0.564, 0.0566], ["O", "4c", 0.0473, 0.25, 0.96], ["O", "4c", 0.1218, 0.25, 0.5081], ["O", "4c", 0.3813, 0.25, 0.0319], ["O", "8d", 0.0013, 0.1526, 0.5199], ["O", "8d", 0.0808, 0.6067, 0.8793], ["O", "8d", 0.1215, 0.5654, 0.3826], ["O", "8d", 0.165, 0.0453, 0.9824], ["O", "8d", 0.2152, 0.6356, 0.0225]], "relaxed_in": "r²SCAN", "before_relaxation": {"source": "a calculated one from the Materials Project", "space_group": "Pnma", "cell": {"a": 17.554, "b": 12.658, "c": 4.498}, "sites": [["Ba", "4c", 0.2185, 0.25, 0.0276], ["B", "8d", 0.0794, 0.6506, 0.5627], ["S", "4c", 0.0462, 0.25, 0.6333], ["S", "8d", 0.1473, 0.5637, 0.0571], ["O", "4c", 0.0481, 0.25, 0.953], ["O", "4c", 0.1226, 0.25, 0.5054], ["O", "4c", 0.3837, 0.25, 0.0362], ["O", "8d", 0.0031, 0.1529, 0.514], ["O", "8d", 0.0794, 0.6051, 0.8757], ["O", "8d", 0.1181, 0.5665, 0.3794], ["O", "8d", 0.1625, 0.0456, 0.9895], ["O", "8d", 0.2124, 0.6348, 0.0255]]}}, "notes_on_the_results": {"notes": ["Through its 10 O, Ba shares faces with 2 Ba, an edge with 1 S, and corners with 2 B and 7 S. Through its 4 O, B shares corners with 1 Ba, 1 B (B–O–B 125°) and 3 S. Through its 4 O, S1 shares an edge with 1 Ba, and corners with 1 Ba and 2 B. Through its 4 O, S2 shares corners with 3 Ba and 2 B.", "The formation energy is relative to bcc Ba, α-rhombohedral B, orthorhombic S₈ and O₂ molecules.", "The relaxed crystal is itself among the listed phases, one from the Materials Project, and the Materials Project or the COD lists a sample in its space group.", "No moments survive from a start with parallel spins.", "The band gap is indirect, from the zone-boundary point k = (0, 0.5, 0.5) to Γ. The least direct gap lies at Γ. Here k is in the reciprocal axes of the conventional cell."]}, "run_times": {"relaxation_and_ground_state": ["The learned potential PET-MAD, first guess at the structure, which DFT may not use (76 atoms): 14 s on 4 vCPUs (Intel Xeon).", "r²SCAN single point, 2 runs (76 atoms): 26 s (12 k-points, spin-polarised) and 27 s (60 k-points) on 16 vCPUs (AMD EPYC).", "r²SCAN relaxation (76 atoms, 12 k-points, 7 steps): 35 s on 16 vCPUs (AMD EPYC).", "r²SCAN single point with band energies, 2 runs (76 atoms, 12 k-points): 34 s (bands at 16 k-points) and 46 s (bands at 34 k-points) on 16 vCPUs (AMD EPYC).", "Together these used 46 vCPU-minutes."]}}